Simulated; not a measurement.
{"formula": "SrPtAuAl2", "space_group": "P4/nmm", "property": "plasma frequency and Fermi velocity", "method": {"name": "r²SCAN", "program": "The DFT code and BoltzTraP2 26.3.1", "known_error": "In our tests on 28 metals, its plasma frequencies missed the measured ones by 13% in the median and were mostly too high, most of all in the magnets Fe and FeSn, at 1.7 and 2.6 times the measured."}, "notes": ["BoltzTraP2 interpolated the bands from 105 irreducible k-points. The sums over the Fermi surface are at 300 K, without spin–orbit coupling. The plasma frequency is Drude's, unscreened. All electrons are taken to have one mean free path λ, which isn't calculated. Correlations that make electrons heavier are left out."], "values": {"plasma_frequency_eV": 4.59, "rms_fermi_velocity_1e5_m_per_s": 5.71, "resistivity_times_mean_free_path_1e-16_ohm_m2": 14.1, "lowest_plasma_frequency_eV": 3.37, "highest_plasma_frequency_eV": 5.09, "resistivity_times_mean_free_path_along_best_axis_1e-16_ohm_m2": 11.3, "resistivity_times_mean_free_path_along_worst_axis_1e-16_ohm_m2": 27.4}, "structure": {"origin_choice": 2, "cell": {"a": 4.483, "c": 10.215}, "sites": [["Sr", "2c", 0.25, 0.25, 0.25], ["Pt", "2c", 0.25, 0.25, 0.6227], ["Au", "2a", 0.75, 0.25, 0], ["Al", "2b", 0.75, 0.25, 0.5], ["Al", "2c", 0.25, 0.25, 0.8677]], "relaxed_in": "r²SCAN", "starting_structure": "a calculated one from the Open Quantum Materials Database"}, "ground_state": {"method": "r²SCAN", "program": "dft", "energy_above_hull_meV_per_atom": 41, "magnetic_order": "none"}, "notes_on_the_results": {"notes": ["The plasma frequency is 5.09 eV in the ab plane and 3.37 along c, with a root mean square of 4.59. On their own k-mesh, these sums have 0.51 states per eV and atom at the Fermi level.", "The resistivity times λ is 11.3 × 10⁻¹⁶ Ω m² in the ab plane and 27.4 along c, with a harmonic mean of 14.1."]}, "run_times": {"this_property": ["r²SCAN single point with band energies (10 atoms, 216 k-points, bands at 50 k-points): 17 s on 4 vCPUs (AMD EPYC).", "r²SCAN single point with band energies, 2 runs (10 atoms, 216 k-points): 10 s (bands at 105 k-points) and 16 s (bands at 320 k-points) on 16 vCPUs.", "BoltzTraP2, band interpolation and Boltzmann transport, 2 runs (10 atoms, 8 bands): 5 s (105 irreducible k-points) and 6 s (50 irreducible k-points) on 4 vCPUs (AMD EPYC).", "Together these used 8.8 vCPU-minutes."]}}